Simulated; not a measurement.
{"subject": "A step of wet etching: the Si–Si bond of SiF₂–Si on an edge of a ten-atom cage cut from silicon and capped with H, as on a (100) face, attacked in water by F⁻ with NH₄⁺, with 3 further water molecules", "context": "The cluster is a free molecule that stands for one site of silicon, with no lattice to hold it. The etchant is met in ammonium fluoride. Clusters and etchants are crossed systematically, so this needn't be a workable etch, and one step's rate isn't a film's etch rate.", "cluster_smiles": "F[Si:1]1(F)[SiH]2[SiH2][SiH]3[SiH2][SiH]([SiH2]2)[SiH2][SiH:2]1[SiH2]3", "etchant_smiles": "[F-:3].[NH4+]", "numbered_atoms": "1 is the centre, 2 leaves it, and 3 or an atom like it attacks. Protons on N, O, S and halogens are free to move, so the names are of the starting forms.", "total_charge": 0, "method": {"search": "A learned potential (OrbMol-v2), with a correction for the solvent that we fitted to DFT, searched at random for the complexes, intermediates and saddles, with protons passing directly or by way of the other molecules. It kept only paths on which the named etchant breaks the named bond, though a water may bind the centre too, and which leave the cluster's other bonds whole. So an attack by another of the molecules, on another bond or on a capping group may be faster. Most of that search ran on a quicker network that we taught to copy the potential, which then refined the lowest. All structures are closed shells, so no path by way of radicals, or of the solid's own electrons and holes, was searched.", "structures_and_vibrations": "B3LYP-D4 in PySCF, in a C-PCM continuum of water with SMD's radii (but at least 2 Å for metals), then converged the lowest candidates, followed each saddle downhill to both its ends by relaxations in short steps, and gave the vibrations, by differences of its forces. Its basis is def2-SVP on H to F, and def2-TZVP on heavier atoms without the main groups' f functions, with diffuse functions on N, chalcogens and halogens. Every structure, vibration and energy here is from DFT or beyond. ", "energies": "Final energies are single points by PySCF, in the def2-TZVPD basis with density fitting, in SMD's continuum of water at 25 °C, with SMD18's radii for Br and I and at least 2 Å for each metal. Elements past Kr have def2's scalar-relativistic core potentials, and there is no other relativity, no spin–orbit coupling and no counterpoise correction. The second continuum is C-PCM, with 1.2 times the van der Waals radii (1.32 Å for H, and at least 2.4 Å for metals) and no surface tensions. The values in a vacuum are on the same structures. There most ions with two or more negative charges don't bind their last electrons, which only the basis holds in. CCSD(T) is a composite estimate of its basis limit in a vacuum, with ωB97M-V's solvation energy added: Hartree–Fock in quadruple zeta, MP2's correlation extrapolated from triple and quadruple zeta (both by PySCF), and Psi4's DLPNO-CCSD(T) less its local MP2 in triple zeta, with its normal cut-offs, but for a tight one on pairs and looser ones on triples. The bases are jun-cc-pV(n+d)Z for H, B to F and Al to Cl, cc-pwCVnZ for the d block, and aug-cc-pwCVnZ less its highest diffuse shell for the heavier p block, with core potentials from Cu on. The d block's outer cores and the heavier p block's d shells are correlated, and other cores are frozen. On 14 small reactions of ours, the local approximation was 0.014 eV (0.6% of their mean size) from canonical CCSD(T) on average, and at most 0.04 eV (3%), and bound every complex a little too weakly.", "charges_and_bond_orders": "Charges, Wiberg's bond orders (both in intrinsic atomic orbitals) and frontier levels are ωB97M-V's in SMD. Atoms are numbered by their lines in that point's own structure, and angles are in degrees.", "free_energies": "A free energy adds to each method's energy the zero-point and thermal terms of a rigid rotor and harmonic oscillator, with Grimme's free-rotor entropy for soft modes, at 1 mol/L. Each state is the lowest arrangement that was found for it, with no symmetry number or entropy of conformers, so values are for one bond. Changes of conformer and of hydrogen bonds, the moves of protons away from an intermediate's centre or within the reactants' and products' complexes, and a metal's uptake of water are all taken to be fast.", "barriers_and_rates": "The barrier is the largest rise in free energy along the path, from the separate reactants, their complex, or any intermediate that is reached before that rise's top. B3LYP-D4, with estimated thermal terms, judges which minima off the path are so reached. But where such a minimum seemed deep enough to raise the barrier, and its way in lay within about 30 kJ/mol of that top, ωB97M-V at 25 °C settles it for all methods. Every method's barrier is along the path that is lowest by ωB97M-V, which needn't be its own lowest. Rates are Eyring's, with no tunnelling or recrossing. The continuum is that of pure water at 25 °C at every temperature, which is a rough stand-in for a hot or concentrated bath, and its own entropy is counted in the energy. Bringing molecules together costs a gas's entropy here, so a barrier from the separate reactants probably grows too fast with temperature, by roughly 15 kJ/mol in 100 K, and these rates give no reliable activation energy."}, "known_errors": "These calculations missed their check against measurements, in every method. On 31 measured rates of molecules in water, ωB97M-V's barriers are 13 kJ/mol (17%) off on average, which is over a hundredfold in rate. It orders 49 of 53 clearly different pairs of molecules' rates rightly, but its differences are about as far off as the measured ones are large. Against 19 etch rates of Si, Ge and their compounds, each taken as one site's barrier, it's 27 kJ/mol (30%) off, and orders only 16 of 21 clear pairs rightly, so it doesn't predict selectivities. Its 22 activation energies are 30 kJ/mol (51%) too low on average. No molecule tested an oxidation, fluoride's attack on Si, or any bond of Si or Ge but Si–O, and nothing tested HfO₂, ZrO₂, a low-k film or any III–V compound but AlN. For Si–Si and Si–H bonds, ωB97M-V's barriers are 4 kJ/mol (5%) off on average against five etch rates of silicon, in baths with no oxidant. In our own tests, three new searches in place of the one, with an earlier and less thorough way of following them up, moved 102 barriers by 4 kJ/mol (6%) on average, 13 of them by over 10, and by at most 26. Converging and vibrating the structures again in a triple-zeta basis on every atom moved 21 smaller cases' barriers by 1.2 kJ/mol (1.4%) on average, and by at most 4. The forces leave out the grid's response. Adding it, on a finer grid, moved 34 structures' free energies by 0.3 kJ/mol on average (0.4% of a typical barrier), and by at most 3.", "separate_reactants": {"about": "The zero of every level is the cluster alone at 1 mol/L, and the etchant together with its waters at 1 mol/L, each in the continuum. That leaves out the coming together of F⁻ and NH₄⁺ from a dilute bath, whose free energy is −6 kJ/mol by ωB97M-V at 1 mol/L, from three waters round each. The etchant's waters are arranged as in a further search, for forms with fewer hydrogen bonds, whose softer vibrations lower the free energy. ", "cluster": {"centre": "Si2", "centre's_charge": 1.21, "centre's_neighbours": [{"atoms": "Si2–Si11", "group": "SiH(Si)(Si), which leaves", "length_ang": 2.346, "bond_order": 0.93, "charge": -0.04}, {"atoms": "Si2–F1", "group": "F", "length_ang": 1.63, "bond_order": 0.63, "charge": -0.58, "hydrogen_bonds_accepted": 0, "angle_from_the_leaving_atom": 110}, {"atoms": "Si2–F3", "group": "F", "length_ang": 1.63, "bond_order": 0.63, "charge": -0.58, "hydrogen_bonds_accepted": 0, "angle_from_the_leaving_atom": 110}, {"atoms": "Si2–Si4", "group": "SiH(Si)(Si)", "length_ang": 2.348, "bond_order": 0.93, "charge": -0.04, "angle_from_the_leaving_atom": 115}], "highest_filled_eV": -9.272, "lowest_empty_eV": 0.209}, "etchant_with_its_waters": {"molecules": "F⁻ + NH₄⁺ + 3 H₂O", "highest_filled_eV": -11.274, "imaginary_modes_counted_as_real_per_cm": ["50i", "33i", "23i", "15i"]}}, "mechanism": "associative: the centre takes a new group, and the bond breaks afterwards", "lowest_path_found": [{"point": "the reactants' complex", "molecules": "Si₁₀H₁₄F₂ + F⁻ + NH₄⁺ + 3 H₂O", "free_energy_at_25_C_kJ_per_mol": {"ωB97M-V": 22.7, "PBE0-D3(BJ)": 33.4, "r²SCAN-D4": 26.0, "LC-ωPBE-D3(BJ)": 29.2, "ωB97M-V in C-PCM": 24.4}, "energy_without_thermal_terms_by_ωB97M-V_kJ_per_mol": -53.9, "centre": "Si2", "centre's_charge": 1.19, "centre's_neighbours": [{"atoms": "Si2–Si11", "group": "SiH(Si)(Si), which leaves", "length_ang": 2.345, "bond_order": 0.93, "charge": -0.01}, {"atoms": "Si2–F1", "group": "F", "length_ang": 1.657, "bond_order": 0.57, "charge": -0.6, "hydrogen_bonds_accepted": 0, "angle_from_the_leaving_atom": 102}, {"atoms": "Si2–F3", "group": "F", "length_ang": 1.63, "bond_order": 0.63, "charge": -0.57, "hydrogen_bonds_accepted": 0, "angle_from_the_leaving_atom": 118}, {"atoms": "Si2–Si4", "group": "SiH(Si)(Si)", "length_ang": 2.345, "bond_order": 0.93, "charge": -0.02, "angle_from_the_leaving_atom": 116}]}, {"point": "saddle 1", "what": "Between the two ends of its descents, Si2–F13 forms.", "unstable_mode_per_cm": "107i", "that_mode_mostly_changes": ["Si2–F13"], "free_energy_at_25_C_kJ_per_mol": {"ωB97M-V": 26.4, "PBE0-D3(BJ)": 39.3, "r²SCAN-D4": 30.7, "LC-ωPBE-D3(BJ)": 33.7, "ωB97M-V in C-PCM": 32.2}, "energy_without_thermal_terms_by_ωB97M-V_kJ_per_mol": -55.1, "centre": "Si2", "centre's_charge": 1.19, "centre's_neighbours": [{"atoms": "Si2–Si11", "group": "SiH(Si)(Si), which leaves", "length_ang": 2.343, "bond_order": 0.93, "charge": -0.01}, {"atoms": "Si2–F1", "group": "F", "length_ang": 1.635, "bond_order": 0.62, "charge": -0.58, "hydrogen_bonds_accepted": 0, "angle_from_the_leaving_atom": 120}, {"atoms": "Si2–F3", "group": "F", "length_ang": 1.669, "bond_order": 0.55, "charge": -0.61, "hydrogen_bonds_accepted": 0, "angle_from_the_leaving_atom": 100}, {"atoms": "Si2–Si4", "group": "SiH(Si)(Si)", "length_ang": 2.343, "bond_order": 0.93, "charge": -0.02, "angle_from_the_leaving_atom": 116}, {"atoms": "Si2–F13", "group": "F", "length_ang": 2.362, "bond_order": 0.16, "charge": -0.64, "hydrogen_bonds_accepted": 3, "angle_from_the_leaving_atom": 82}]}, {"point": "intermediate 1", "what": "an adduct", "molecules": "Si₁₀H₁₄F₃⁻ + NH₄⁺ + 3 H₂O", "free_energy_at_25_C_kJ_per_mol": {"ωB97M-V": -1.4, "PBE0-D3(BJ)": 7.9, "r²SCAN-D4": 5.1, "LC-ωPBE-D3(BJ)": 7.1, "ωB97M-V in C-PCM": -1.5}, "energy_without_thermal_terms_by_ωB97M-V_kJ_per_mol": -83.7, "centre": "Si2", "centre's_charge": 1.24, "centre's_neighbours": [{"atoms": "Si2–Si11", "group": "SiH(Si)(Si), which leaves", "length_ang": 2.359, "bond_order": 0.9, "charge": -0.04}, {"atoms": "Si2–F1", "group": "F", "length_ang": 1.774, "bond_order": 0.43, "charge": -0.62, "hydrogen_bonds_accepted": 1, "angle_from_the_leaving_atom": 92}, {"atoms": "Si2–F3", "group": "F", "length_ang": 1.665, "bond_order": 0.59, "charge": -0.59, "hydrogen_bonds_accepted": 1, "angle_from_the_leaving_atom": 123}, {"atoms": "Si2–Si4", "group": "SiH(Si)(Si)", "length_ang": 2.354, "bond_order": 0.9, "charge": -0.02, "angle_from_the_leaving_atom": 115}, {"atoms": "Si2–F13", "group": "F", "length_ang": 1.776, "bond_order": 0.43, "charge": -0.62, "hydrogen_bonds_accepted": 1, "angle_from_the_leaving_atom": 92}]}, {"point": "held point 1", "what": "No lower saddle was found for this part, in which Si2–Si11 breaks. In its place this is the structure relaxed with Si2–Si11 held apart, from which DFT falls to the bonded side when it's let go.", "force_left_on_that_bond_eV_per_ang": 0.14, "free_energy_at_25_C_kJ_per_mol": {"ωB97M-V": 37.9, "PBE0-D3(BJ)": 50.7, "r²SCAN-D4": 47.4, "LC-ωPBE-D3(BJ)": 69.3, "ωB97M-V in C-PCM": 36.0}, "energy_without_thermal_terms_by_ωB97M-V_kJ_per_mol": -35.5, "note": "By ωB97M-V, with the thermal terms, it lies under a neighbouring minimum, and so is no barrier from that side.", "centre": "Si2", "centre's_charge": 1.67, "centre's_neighbours": [{"atoms": "Si2–Si11", "group": "SiH(Si)(Si), which leaves", "length_ang": 3.815, "bond_order": 0.06, "charge": -0.43}, {"atoms": "Si2–F1", "group": "F", "length_ang": 1.607, "bond_order": 0.64, "charge": -0.57, "hydrogen_bonds_accepted": 0, "angle_from_the_leaving_atom": 70}, {"atoms": "Si2–F3", "group": "F", "length_ang": 1.617, "bond_order": 0.63, "charge": -0.58, "hydrogen_bonds_accepted": 0, "angle_from_the_leaving_atom": 171}, {"atoms": "Si2–Si4", "group": "SiH(Si)(Si)", "length_ang": 2.324, "bond_order": 0.93, "charge": -0.06, "angle_from_the_leaving_atom": 79}, {"atoms": "Si2–F13", "group": "F", "length_ang": 1.607, "bond_order": 0.64, "charge": -0.57, "hydrogen_bonds_accepted": 0, "angle_from_the_leaving_atom": 78}]}, {"point": "intermediate 2", "what": "an intermediate with the bond broken and a new group on the centre", "molecules": "Si₁₀H₁₄F₃⁻ + NH₄⁺ + 3 H₂O", "free_energy_at_25_C_kJ_per_mol": {"ωB97M-V": 47.2, "PBE0-D3(BJ)": 57.9, "r²SCAN-D4": 50.3, "LC-ωPBE-D3(BJ)": 79.0, "ωB97M-V in C-PCM": 42.9}, "energy_without_thermal_terms_by_ωB97M-V_kJ_per_mol": -30.6, "centre": "Si2", "centre's_charge": 1.68, "centre's_neighbours": [{"atoms": "Si2–Si11", "group": "SiH(Si)(Si), which leaves", "length_ang": 5.245, "bond_order": 0, "charge": -0.43}, {"atoms": "Si2–F1", "group": "F", "length_ang": 1.627, "bond_order": 0.61, "charge": -0.59, "hydrogen_bonds_accepted": 0, "angle_from_the_leaving_atom": 152}, {"atoms": "Si2–F3", "group": "F", "length_ang": 1.61, "bond_order": 0.63, "charge": -0.58, "hydrogen_bonds_accepted": 0, "angle_from_the_leaving_atom": 68}, {"atoms": "Si2–Si4", "group": "SiH(Si)(Si)", "length_ang": 2.326, "bond_order": 0.93, "charge": -0.05, "angle_from_the_leaving_atom": 64}, {"atoms": "Si2–F13", "group": "F", "length_ang": 1.608, "bond_order": 0.64, "charge": -0.57, "hydrogen_bonds_accepted": 0, "angle_from_the_leaving_atom": 107}]}, {"point": "saddle 2", "what": "Between the two ends of its descents, Si2–O15 forms.", "unstable_mode_per_cm": "124i", "that_mode_mostly_changes": ["Si2–O15"], "free_energy_at_25_C_kJ_per_mol": {"ωB97M-V": 45.2, "PBE0-D3(BJ)": 58.1, "r²SCAN-D4": 49.8, "LC-ωPBE-D3(BJ)": 76.7, "ωB97M-V in C-PCM": 45.3}, "energy_without_thermal_terms_by_ωB97M-V_kJ_per_mol": -36.4, "note": "By ωB97M-V, with the thermal terms, it lies under a neighbouring minimum, and so is no barrier from that side.", "centre": "Si2", "centre's_charge": 1.66, "centre's_neighbours": [{"atoms": "Si2–Si11", "group": "SiH(Si)(Si), which leaves", "length_ang": 5.125, "bond_order": 0, "charge": -0.42}, {"atoms": "Si2–F1", "group": "F", "length_ang": 1.62, "bond_order": 0.62, "charge": -0.58, "hydrogen_bonds_accepted": 0, "angle_from_the_leaving_atom": 76}, {"atoms": "Si2–F3", "group": "F", "length_ang": 1.619, "bond_order": 0.62, "charge": -0.58, "hydrogen_bonds_accepted": 0, "angle_from_the_leaving_atom": 107}, {"atoms": "Si2–Si4", "group": "SiH(Si)(Si)", "length_ang": 2.327, "bond_order": 0.92, "charge": -0.05, "angle_from_the_leaving_atom": 67}, {"atoms": "Si2–F13", "group": "F", "length_ang": 1.652, "bond_order": 0.58, "charge": -0.61, "hydrogen_bonds_accepted": 0, "angle_from_the_leaving_atom": 157}, {"atoms": "Si2–O15", "group": "OH₂", "length_ang": 2.244, "bond_order": 0.23, "charge": -0.72, "hydrogen_bonds_accepted": 1, "angle_from_the_leaving_atom": 29}]}, {"point": "intermediate 3", "what": "an intermediate with the bond broken and a new group on the centre", "molecules": "Si₁₀H₁₆OF₃⁻ + NH₄⁺ + 2 H₂O", "free_energy_at_25_C_kJ_per_mol": {"ωB97M-V": 38.0, "PBE0-D3(BJ)": 47.5, "r²SCAN-D4": 40.6, "LC-ωPBE-D3(BJ)": 64.4, "ωB97M-V in C-PCM": 33.9}, "energy_without_thermal_terms_by_ωB97M-V_kJ_per_mol": -43.0, "centre": "Si2", "centre's_charge": 1.66, "centre's_neighbours": [{"atoms": "Si2–Si11", "group": "SiH(Si)(Si), which leaves", "length_ang": 4.578, "bond_order": 0, "charge": -0.4}, {"atoms": "Si2–F1", "group": "F", "length_ang": 1.636, "bond_order": 0.61, "charge": -0.59, "hydrogen_bonds_accepted": 0, "angle_from_the_leaving_atom": 120}, {"atoms": "Si2–F3", "group": "F", "length_ang": 1.654, "bond_order": 0.57, "charge": -0.58, "hydrogen_bonds_accepted": 1, "angle_from_the_leaving_atom": 82}, {"atoms": "Si2–Si4", "group": "SiH(Si)(Si)", "length_ang": 2.347, "bond_order": 0.89, "charge": -0.07, "angle_from_the_leaving_atom": 67}, {"atoms": "Si2–F13", "group": "F", "length_ang": 1.691, "bond_order": 0.53, "charge": -0.64, "hydrogen_bonds_accepted": 0, "angle_from_the_leaving_atom": 148}, {"atoms": "Si2–O15", "group": "OH₂", "length_ang": 1.885, "bond_order": 0.42, "charge": -0.72, "hydrogen_bonds_accepted": 0, "angle_from_the_leaving_atom": 35}], "imaginary_modes_counted_as_real_per_cm": ["5i"]}, {"point": "saddle 3", "what": "Between the two ends of its descents, H37 moves from O15 to Si11.", "unstable_mode_per_cm": "792i", "that_mode_mostly_changes": ["O15–H37", "Si11–H37"], "free_energy_at_25_C_kJ_per_mol": {"ωB97M-V": 44.4, "PBE0-D3(BJ)": 50.3, "r²SCAN-D4": 36.8, "LC-ωPBE-D3(BJ)": 66.0, "ωB97M-V in C-PCM": 39.1}, "energy_without_thermal_terms_by_ωB97M-V_kJ_per_mol": -26.6, "centre": "Si2", "centre's_charge": 1.67, "centre's_neighbours": [{"atoms": "Si2–Si11", "group": "SiH(Si)(Si), which leaves", "length_ang": 4.345, "bond_order": 0, "charge": -0.25}, {"atoms": "Si2–F1", "group": "F", "length_ang": 1.646, "bond_order": 0.6, "charge": -0.6, "hydrogen_bonds_accepted": 0, "angle_from_the_leaving_atom": 125}, {"atoms": "Si2–F3", "group": "F", "length_ang": 1.663, "bond_order": 0.56, "charge": -0.59, "hydrogen_bonds_accepted": 1, "angle_from_the_leaving_atom": 76}, {"atoms": "Si2–Si4", "group": "SiH(Si)(Si)", "length_ang": 2.352, "bond_order": 0.88, "charge": -0.07, "angle_from_the_leaving_atom": 74}, {"atoms": "Si2–F13", "group": "F", "length_ang": 1.71, "bond_order": 0.5, "charge": -0.64, "hydrogen_bonds_accepted": 0, "angle_from_the_leaving_atom": 145}, {"atoms": "Si2–O15", "group": "OH₂", "length_ang": 1.802, "bond_order": 0.51, "charge": -0.79, "hydrogen_bonds_accepted": 0, "angle_from_the_leaving_atom": 37}], "other_changing_bonds": [{"atoms": "Si11–H37", "length_ang": 1.881, "bond_order": 0.49}, {"atoms": "O15–H37", "length_ang": 1.214, "bond_order": 0.42}]}, {"point": "the products' complex", "molecules": "Si₁₀H₁₆OF₃⁻ + NH₄⁺ + 2 H₂O", "free_energy_at_25_C_kJ_per_mol": {"ωB97M-V": -100.4, "PBE0-D3(BJ)": -69.4, "r²SCAN-D4": -88.8, "LC-ωPBE-D3(BJ)": -78.6, "ωB97M-V in C-PCM": -103.9}, "energy_without_thermal_terms_by_ωB97M-V_kJ_per_mol": -180.5, "centre": "Si2", "centre's_charge": 1.66, "centre's_neighbours": [{"atoms": "Si2–Si11", "group": "SiH₂(Si)(Si), which leaves", "length_ang": 4.65, "bond_order": 0, "charge": 0.23}, {"atoms": "Si2–F1", "group": "F", "length_ang": 1.645, "bond_order": 0.59, "charge": -0.6, "hydrogen_bonds_accepted": 0}, {"atoms": "Si2–F3", "group": "F", "length_ang": 1.74, "bond_order": 0.46, "charge": -0.62, "hydrogen_bonds_accepted": 0}, {"atoms": "Si2–Si4", "group": "SiH(Si)(Si)", "length_ang": 2.336, "bond_order": 0.86, "charge": -0.07}, {"atoms": "Si2–F13", "group": "F", "length_ang": 1.732, "bond_order": 0.47, "charge": -0.62, "hydrogen_bonds_accepted": 1}, {"atoms": "Si2–O15", "group": "OH", "length_ang": 1.681, "bond_order": 0.69, "charge": -0.88, "hydrogen_bonds_accepted": 1}]}], "barrier": {"at_25_C_kJ_per_mol": {"ωB97M-V": 48.6, "PBE0-D3(BJ)": 58.1, "r²SCAN-D4": 50.3, "LC-ωPBE-D3(BJ)": 79.0, "ωB97M-V in C-PCM": 46.9}, "range_over_the_methods_kJ_per_mol": 32.1, "that_range_as_percent_of_ωB97M-V's_barrier": 66, "by_ωB97M-V_it_runs": "from intermediate 1 to intermediate 2", "its_parts_by_ωB97M-V_kJ_per_mol": {"energy_in_a_vacuum": 56.0, "the_continuum": -2.9, "zero_point_energy": -1.4, "thermal_enthalpy": 0.2, "minus_T_times_entropy": -3.3}, "the_same_rise_by_the_structures'_B3LYP-D4_kJ_per_mol": 60.2}, "rates": [{"celsius": 25, "barrier_by_ωB97M-V_kJ_per_mol": 48.6, "log10_of_the_rate_per_second_with_1_mol_per_L_of_etchant_with_its_parts_together": {"ωB97M-V": 4.3, "PBE0-D3(BJ)": 2.6, "r²SCAN-D4": 4.0, "LC-ωPBE-D3(BJ)": -1.0, "ωB97M-V in C-PCM": 4.6}}, {"celsius": 80, "barrier_by_ωB97M-V_kJ_per_mol": 59.2, "log10_of_the_rate_per_second_with_1_mol_per_L_of_etchant_with_its_parts_together": {"ωB97M-V": 4.1, "PBE0-D3(BJ)": 2.4, "r²SCAN-D4": 3.6, "LC-ωPBE-D3(BJ)": -0.6, "ωB97M-V in C-PCM": 4.3}}], "another_path": {"mechanism": "associative: the centre takes a new group, and the bond breaks afterwards", "points": ["the reactants' complex", "saddle 1", "intermediate 1", "held point 1", "intermediate 2", {"point": "saddle 4", "what": "Between the two ends of its descents, Si2–O15 forms and H37 moves from O15 to Si11.", "unstable_mode_per_cm": "766i", "that_mode_mostly_changes": ["O15–H37", "Si11–H37"], "free_energy_at_25_C_kJ_per_mol": {"ωB97M-V": 53.4, "PBE0-D3(BJ)": 59.8, "r²SCAN-D4": 44.6, "LC-ωPBE-D3(BJ)": 74.9, "ωB97M-V in C-PCM": 51.4}, "energy_without_thermal_terms_by_ωB97M-V_kJ_per_mol": -17.7, "centre": "Si2", "centre's_charge": 1.67, "centre's_neighbours": [{"atoms": "Si2–Si11", "group": "SiH(Si)(Si), which leaves", "length_ang": 4.586, "bond_order": 0, "charge": -0.29}, {"atoms": "Si2–F1", "group": "F", "length_ang": 1.689, "bond_order": 0.53, "charge": -0.63, "hydrogen_bonds_accepted": 0, "angle_from_the_leaving_atom": 153}, {"atoms": "Si2–F3", "group": "F", "length_ang": 1.638, "bond_order": 0.6, "charge": -0.59, "hydrogen_bonds_accepted": 0, "angle_from_the_leaving_atom": 115}, {"atoms": "Si2–Si4", "group": "SiH(Si)(Si)", "length_ang": 2.34, "bond_order": 0.89, "charge": -0.07, "angle_from_the_leaving_atom": 73}, {"atoms": "Si2–F13", "group": "F", "length_ang": 1.634, "bond_order": 0.6, "charge": -0.59, "hydrogen_bonds_accepted": 0, "angle_from_the_leaving_atom": 77}, {"atoms": "Si2–O15", "group": "OH₂", "length_ang": 1.925, "bond_order": 0.39, "charge": -0.73, "hydrogen_bonds_accepted": 1, "angle_from_the_leaving_atom": 30}], "other_changing_bonds": [{"atoms": "Si11–H37", "length_ang": 1.912, "bond_order": 0.46}, {"atoms": "O15–H37", "length_ang": 1.188, "bond_order": 0.44}]}, "the products' complex"], "barrier_at_25_C_kJ_per_mol": {"ωB97M-V": 54.8, "PBE0-D3(BJ)": 59.8, "r²SCAN-D4": 50.3, "LC-ωPBE-D3(BJ)": 79.0, "ωB97M-V in C-PCM": 52.9}}, "net_reaction": {"about": "That bond's reaction with the neutral reagent, between separate molecules in the continuum with no explicit water, each at 1 mol/L but for water, which is pure. Against eight measured equilibria, ωB97M-V's net reactions are 28 kJ/mol (109%) too favourable for the four in which HF replaces a borate's OH, and 6 (47%) off on average for the rest. Against the NBS tables (Wagman et al., J. Phys. Chem. Ref. Data 11, Suppl. 2, 1982), ωB97M-V in SMD hydrates a lone HF 14 kJ/mol (43%) too weakly, and a water 4 kJ/mol (16%) too strongly, which by itself makes the side with HF too high.", "smiles": "F + F[Si]1(F)[SiH]2[SiH2][SiH]3[SiH2][SiH]([SiH2]2)[SiH2][SiH]1[SiH2]3 >> F[Si](F)(F)[SiH]1[SiH2][SiH]2[SiH2][SiH2][SiH2][SiH]([SiH2]2)[SiH2]1", "free_energy_at_25_C_kJ_per_mol": {"ωB97M-V": -110.4, "PBE0-D3(BJ)": -89.3, "r²SCAN-D4": -107.3, "LC-ωPBE-D3(BJ)": -92.9, "CCSD(T)": -105.7, "ωB97M-V in C-PCM": -110.5}, "energy_without_thermal_terms_by_ωB97M-V_kJ_per_mol": -141.5}, "other_saddles_or_held_points": {"about": "These are the structures' own B3LYP-D4 energies, with no thermal terms, above the reactants' complex. None is on the paths above.", "list": [{"between": ["an adduct", "an adduct"], "is_a_saddle": true, "energy_kJ_per_mol": 44.1, "changing_bonds_ang": ["Si–F 2.36"]}, {"between": ["intermediate 3", "an adduct"], "is_a_saddle": true, "energy_kJ_per_mol": 60.0, "changing_bonds_ang": ["Si–Si 3.31"]}, {"between": ["intermediate 3", "intermediate 1"], "is_a_saddle": true, "energy_kJ_per_mol": 62.6, "changing_bonds_ang": ["Si–O 3.02"]}]}, "starts_in_the_search": 8775, "series": ["A bond on an edge of a ten-atom cage cut from silicon and capped with H, as on a (100) face, in which what changes is the centre's groups", "Si–Si bonds of a centre with F in cages cut from silicon, in which what changes is the site", "SiF₂–Si on an edge of a ten-atom cage cut from silicon and capped with H, as on a (100) face with each etchant"], "structures_ang": {"the separate cluster": ["F -0.947 2.317 -2.902", "Si 0.099 1.956 -1.706", "F 1.223 3.128 -1.841", "Si 1.082 -0.136 -2.120", "Si -0.638 -1.732 -2.007", "Si -1.687 -1.630 0.091", "Si -0.101 -2.027 1.776", "Si 1.587 -0.398 1.684", "Si 2.649 -0.502 -0.408", "Si 0.638 1.725 2.015", "Si -0.984 2.141 0.367", "Si -2.651 0.487 0.412", "H 1.729 -0.119 -3.462", "H -0.054 -3.086 -2.210", "H -1.624 -1.478 -3.092", "H -2.758 -2.667 0.150", "H 0.496 -3.379 1.594", "H -0.765 -1.987 3.108", "H 2.594 -0.653 2.754", "H 3.726 0.521 -0.493", "H 3.261 -1.846 -0.592", "H 1.689 2.777 1.952", "H -0.007 1.783 3.355", "H -1.562 3.508 0.496", "H -3.341 0.531 1.730", "H -3.653 0.766 -0.652"], "the reactants' complex": ["F -3.439 0.657 -1.074", "Si -1.793 0.480 -1.014", "F -1.447 1.171 -2.449", "Si -1.220 1.724 0.890", "Si 0.891 1.136 1.710", "Si 1.021 -1.194 1.958", "Si -0.590 -1.793 3.562", "Si -2.740 -1.243 2.789", "Si -2.841 1.084 2.469", "Si -3.163 -2.416 0.794", "Si -1.549 -1.845 -0.821", "Si 0.540 -2.455 0.038", "F 0.755 0.305 -1.232", "N 1.311 2.704 -2.226", "O 0.888 -0.820 -3.645", "O 4.117 2.364 -2.050", "O 3.374 -0.037 -0.978", "H -1.323 3.184 0.596", "H 1.010 1.713 3.083", "H 1.991 1.716 0.903", "H 2.370 -1.568 2.476", "H -0.331 -1.080 4.845", "H -0.519 -3.257 3.835", "H -3.753 -1.639 3.812", "H -4.199 1.483 2.009", "H -2.582 1.758 3.772", "H -4.534 -2.105 0.303", "H -3.103 -3.876 1.082", "H -1.854 -2.518 -2.116", "H 0.427 -3.874 0.491", "H 1.619 -2.417 -0.978", "H 0.950 3.460 -1.636", "H 2.356 2.739 -2.248", "H 1.026 1.767 -1.832", "H 0.937 2.814 -3.173", "H 0.051 -0.602 -4.081", "H 0.814 -0.410 -2.750", "H 4.580 2.241 -2.892", "H 3.961 1.449 -1.701", "H 3.601 -0.838 -1.472", "H 2.389 0.037 -1.049"], "saddle 1": ["F -0.331 2.508 1.695", "Si 0.592 1.178 1.467", "F 1.678 1.514 2.688", "Si -0.278 -0.864 2.216", "Si -1.218 -2.085 0.456", "Si 0.316 -2.222 -1.316", "Si 2.177 -3.411 -0.510", "Si 3.175 -2.238 1.264", "Si 1.603 -2.035 3.001", "Si 3.893 -0.143 0.471", "Si 2.054 1.064 -0.361", "Si 1.124 -0.170 -2.120", "F -1.042 0.979 -0.227", "N -3.249 1.816 0.985", "O -3.545 3.104 -2.116", "O -2.840 0.361 -2.166", "O -0.820 3.396 -1.385", "H -1.255 -0.641 3.322", "H -2.536 -1.542 0.045", "H -1.449 -3.482 0.931", "H -0.292 -2.991 -2.443", "H 1.757 -4.762 -0.040", "H 3.171 -3.601 -1.604", "H 4.356 -3.003 1.761", "H 2.209 -1.335 4.167", "H 1.211 -3.402 3.446", "H 4.891 -0.371 -0.612", "H 4.571 0.612 1.561", "H 2.483 2.424 -0.795", "H 2.215 -0.493 -3.087", "H 0.095 0.595 -2.869", "H -4.071 1.398 0.537", "H -2.368 1.473 0.512", "H -3.239 1.558 1.978", "H -3.309 2.837 0.903", "H -2.632 3.376 -1.881", "H -3.452 2.130 -2.198", "H -2.123 0.503 -1.506", "H -2.377 0.181 -2.997", "H -0.293 3.287 -2.191", "H -0.853 2.496 -0.983"], "intermediate 1": ["F -1.017 1.854 0.947", "Si 0.178 0.570 1.221", "F -0.394 0.482 2.782", "Si 1.955 1.988 0.609", "Si 1.198 3.422 -1.086", "Si 0.345 2.153 -2.871", "Si 2.074 0.801 -3.707", "Si 2.825 -0.664 -2.032", "Si 3.666 0.642 -0.266", "Si 1.024 -2.040 -1.408", "Si -0.712 -0.722 -0.541", "Si -1.424 0.746 -2.227", "F 1.311 -0.723 1.664", "N -3.008 -0.653 3.248", "O 0.452 -3.167 2.467", "O -2.282 -3.191 2.305", "O -3.651 1.214 1.221", "H 2.472 2.787 1.761", "H 2.315 4.259 -1.614", "H 0.155 4.354 -0.575", "H -0.122 3.071 -3.953", "H 1.583 0.023 -4.880", "H 3.203 1.654 -4.178", "H 3.924 -1.510 -2.586", "H 4.774 1.478 -0.815", "H 4.255 -0.229 0.788", "H 1.473 -3.061 -0.421", "H 0.576 -2.776 -2.626", "H -1.855 -1.586 -0.125", "H -2.587 1.558 -1.771", "H -1.865 -0.011 -3.435", "H -3.350 -0.034 2.477", "H -2.147 -0.237 3.624", "H -3.714 -0.719 3.987", "H -2.782 -1.610 2.879", "H 0.836 -3.788 1.829", "H 0.792 -2.288 2.189", "H -2.505 -3.241 1.363", "H -1.291 -3.194 2.329", "H -2.733 1.521 1.061", "H -3.948 0.866 0.366"], "held point 1": ["F 0.354 3.865 0.527", "Si 1.458 2.721 0.762", "F 2.811 3.589 0.937", "Si 1.778 1.239 -0.999", "Si 1.035 -0.982 -0.763", "Si -0.990 -1.562 -1.808", "Si -1.254 -0.380 -3.815", "Si -1.250 1.915 -3.323", "Si 0.994 2.414 -2.881", "Si -2.614 2.407 -1.472", "Si -2.016 1.175 0.445", "Si -2.706 -0.933 -0.337", "F 1.211 2.169 2.251", "N -0.160 -0.290 3.085", "O 2.663 -0.667 3.001", "O -0.599 -3.067 2.693", "O 2.167 -3.347 2.323", "H 3.271 1.208 -1.074", "H 0.989 -1.319 0.679", "H 2.151 -1.779 -1.355", "H -0.912 -3.028 -2.095", "H -2.548 -0.778 -4.441", "H -0.176 -0.700 -4.795", "H -1.644 2.683 -4.544", "H 1.852 2.013 -4.032", "H 1.220 3.867 -2.639", "H -4.020 2.257 -1.975", "H -2.458 3.882 -1.256", "H -3.233 1.550 1.280", "H -4.014 -1.114 -1.048", "H -2.718 -1.964 0.751", "H -0.464 -1.285 2.990", "H -0.512 0.111 3.960", "H -0.526 0.262 2.282", "H 0.884 -0.276 3.075", "H 3.069 -0.225 2.240", "H 2.590 -1.611 2.736", "H -1.055 -3.179 1.844", "H 0.348 -3.257 2.504", "H 2.597 -4.021 2.873", "H 2.426 -3.564 1.413"], "intermediate 2": ["F 3.348 3.002 -0.809", "Si 1.877 2.475 -0.356", "F 1.222 2.221 -1.805", "Si 2.287 0.663 1.043", "Si 0.968 0.672 2.997", "Si -0.253 -1.298 3.369", "Si 1.140 -3.094 2.791", "Si 1.298 -3.179 0.454", "Si 2.395 -1.255 -0.334", "Si -0.846 -3.243 -0.503", "Si -1.896 -1.164 -0.176", "Si -2.258 -1.355 2.142", "F 1.257 3.831 0.246", "N -0.494 0.211 -3.136", "O -0.626 1.902 0.114", "O -1.758 3.816 -1.517", "O -1.625 2.616 -3.947", "H 3.692 0.916 1.476", "H 0.079 1.867 2.979", "H 1.934 0.865 4.116", "H -0.518 -1.341 4.840", "H 0.559 -4.372 3.294", "H 2.485 -2.943 3.418", "H 2.145 -4.344 0.054", "H 3.854 -1.527 -0.479", "H 1.896 -0.900 -1.690", "H -0.625 -3.530 -1.956", "H -1.521 -4.470 0.031", "H -3.296 -1.527 -0.641", "H -3.071 -0.213 2.672", "H -2.973 -2.582 2.624", "H 0.525 0.309 -3.079", "H -0.860 -0.027 -2.187", "H -0.917 1.116 -3.472", "H -0.726 -0.549 -3.784", "H -0.945 2.099 1.008", "H -0.979 0.989 -0.088", "H -2.666 3.968 -1.213", "H -1.395 3.126 -0.910", "H -1.695 3.115 -3.091", "H -1.021 3.138 -4.497"], "saddle 2": ["F 0.092 2.996 -1.797", "Si 1.514 2.418 -1.278", "F 2.413 1.905 -2.523", "Si 1.751 1.595 0.886", "Si -0.318 1.874 1.996", "Si -1.098 0.066 3.288", "Si 0.646 -1.418 3.786", "Si 1.498 -2.260 1.767", "Si 2.796 -0.515 0.893", "Si -0.231 -3.000 0.357", "Si -1.803 -1.323 -0.151", "Si -2.704 -1.070 2.006", "F 2.251 3.888 -1.123", "N -1.381 1.421 -3.749", "O 0.488 0.483 -1.767", "O -2.977 1.648 -1.442", "O 1.818 -1.635 -2.784", "H 2.691 2.539 1.558", "H -1.349 2.261 0.995", "H -0.112 3.063 2.874", "H -1.646 0.635 4.557", "H 0.115 -2.526 4.631", "H 1.731 -0.752 4.564", "H 2.451 -3.373 2.069", "H 3.988 -0.357 1.777", "H 3.311 -0.811 -0.470", "H 0.458 -3.502 -0.879", "H -0.750 -4.244 1.013", "H -2.862 -2.216 -0.775", "H -3.924 -0.202 2.000", "H -3.105 -2.294 2.774", "H -1.112 2.288 -4.226", "H -0.559 1.014 -3.262", "H -2.090 1.620 -3.004", "H -1.759 0.756 -4.432", "H -0.256 0.082 -1.234", "H 1.029 -0.284 -2.098", "H -2.521 0.877 -1.027", "H -2.707 2.403 -0.894", "H 2.756 -1.622 -2.534", "H 1.464 -2.425 -2.343"], "intermediate 3": ["F 2.080 1.866 -3.340", "Si 1.483 2.019 -1.825", "F -0.007 2.736 -1.857", "Si 2.427 1.225 0.171", "Si 0.938 1.945 1.860", "Si 0.088 0.300 3.301", "Si 1.778 -1.264 3.740", "Si 2.235 -2.463 1.778", "Si 3.135 -1.025 0.150", "Si 0.244 -3.295 0.859", "Si -0.900 -1.399 0.072", "Si -1.716 -0.657 2.147", "F 2.220 3.530 -1.636", "N -2.639 1.987 -0.949", "O 0.618 0.377 -2.156", "O -3.244 -0.354 -2.430", "O -1.134 0.282 -4.080", "H 3.667 2.027 0.391", "H -0.207 2.639 1.203", "H 1.662 2.987 2.646", "H -0.317 0.971 4.574", "H 1.334 -2.207 4.808", "H 3.002 -0.578 4.248", "H 3.251 -3.519 2.070", "H 4.619 -0.968 0.314", "H 2.886 -1.605 -1.199", "H 0.652 -4.211 -0.252", "H -0.429 -4.176 1.867", "H -2.168 -2.058 -0.465", "H -2.702 0.461 1.979", "H -2.400 -1.647 3.039", "H -3.283 2.766 -1.123", "H -2.942 1.147 -1.493", "H -1.685 2.257 -1.236", "H -2.643 1.766 0.054", "H -0.026 0.331 -2.942", "H 0.158 -0.126 -1.385", "H -4.143 -0.560 -2.730", "H -2.984 -1.089 -1.843", "H -0.961 -0.413 -4.734", "H -1.946 -0.005 -3.597"], "saddle 3": ["F 1.757 2.106 -3.232", "Si 1.265 1.998 -1.665", "F -0.281 2.575 -1.466", "Si 2.560 1.262 0.156", "Si 1.493 2.023 2.118", "Si 0.257 0.411 3.288", "Si 1.741 -1.348 3.745", "Si 2.244 -2.453 1.740", "Si 3.270 -0.988 0.213", "Si 0.244 -3.238 0.804", "Si -0.921 -1.347 0.043", "Si -1.595 -0.350 2.063", "F 1.853 3.579 -1.381", "N -3.021 1.856 -1.195", "O 0.608 0.362 -2.034", "O -3.335 -0.547 -2.641", "O -1.105 0.231 -4.085", "H 3.826 2.053 0.096", "H 0.624 3.183 1.765", "H 2.543 2.542 3.042", "H -0.181 1.031 4.576", "H 1.128 -2.315 4.701", "H 2.976 -0.814 4.391", "H 3.210 -3.561 2.014", "H 4.726 -0.941 0.541", "H 3.169 -1.572 -1.156", "H 0.601 -4.149 -0.326", "H -0.457 -4.092 1.813", "H -2.226 -1.936 -0.463", "H -2.469 0.841 1.815", "H -2.385 -1.237 2.973", "H -3.602 2.622 -1.553", "H -3.219 0.980 -1.732", "H -2.023 2.103 -1.296", "H -3.235 1.709 -0.202", "H 0.005 0.301 -2.833", "H 0.028 -0.278 -1.180", "H -4.183 -0.822 -3.025", "H -3.092 -1.247 -2.008", "H -0.868 -0.425 -4.757", "H -1.931 -0.108 -3.669"], "the products' complex": ["F 1.247 0.308 2.992", "Si 0.799 -0.512 1.638", "F -0.448 0.667 1.356", "Si 1.622 0.037 -0.479", "Si 2.053 2.339 -0.587", "Si 0.133 3.681 -0.441", "Si -1.360 3.083 -2.145", "Si -1.969 0.838 -1.868", "Si -0.052 -0.507 -2.032", "Si -3.176 0.580 0.135", "Si -2.908 2.294 1.723", "Si -0.952 3.597 1.644", "F 2.044 -1.675 1.955", "N -0.224 -4.033 0.259", "O -0.344 -1.721 1.881", "O 3.852 -3.202 0.620", "O 2.095 -4.018 -1.304", "H 2.867 -0.689 -0.863", "H 3.001 2.725 0.499", "H 2.728 2.663 -1.878", "H 0.565 5.094 -0.664", "H -2.571 3.951 -2.090", "H -0.724 3.281 -3.478", "H -2.878 0.448 -2.989", "H 0.476 -0.361 -3.420", "H -0.449 -1.935 -1.873", "H -4.621 0.538 -0.239", "H -2.884 -0.743 0.754", "H -4.072 3.218 1.580", "H -1.353 5.001 1.964", "H -0.007 3.183 2.714", "H -0.230 -4.889 0.823", "H 4.575 -2.641 0.299", "H -1.056 -4.023 -0.339", "H -0.247 -3.198 0.889", "H -1.260 -1.417 1.785", "H -3.020 1.689 3.081", "H 0.638 -4.012 -0.344", "H 3.261 -2.595 1.113", "H 2.793 -3.703 -0.674", "H 2.055 -3.341 -1.996"], "saddle 4": ["F 2.710 3.076 -1.022", "Si 1.598 1.844 -1.334", "F 1.963 1.855 -2.931", "Si 2.586 0.354 0.175", "Si 1.494 0.603 2.258", "Si 0.368 -1.264 3.135", "Si 1.502 -3.230 2.551", "Si 1.416 -3.479 0.221", "Si 2.781 -1.818 -0.720", "Si -0.784 -3.288 -0.579", "Si -1.643 -1.153 -0.093", "Si -1.802 -1.320 2.247", "F 0.352 2.807 -0.898", "N -2.330 3.876 -1.457", "O 0.218 0.594 -1.821", "O -2.187 2.252 0.847", "O -1.695 1.965 -3.415", "H 3.981 0.823 0.420", "H 0.543 1.747 2.160", "H 2.551 1.019 3.225", "H 0.352 -1.117 4.622", "H 0.856 -4.396 3.219", "H 2.919 -3.184 3.013", "H 2.009 -4.798 -0.157", "H 4.207 -2.221 -0.552", "H 2.528 -1.732 -2.189", "H -0.717 -3.530 -2.053", "H -1.564 -4.433 -0.016", "H -3.079 -1.266 -0.547", "H -2.558 -0.185 2.855", "H -2.472 -2.565 2.735", "H -2.281 3.350 -0.553", "H -3.258 4.297 -1.570", "H -1.622 4.617 -1.463", "H -2.142 3.205 -2.242", "H 0.507 -0.105 -2.433", "H -0.503 0.046 -1.051", "H -1.821 1.433 0.463", "H -1.506 2.537 1.477", "H -2.422 1.359 -3.625", "H -1.055 1.426 -2.901"]}, "run_times": ["search by a learned potential (OrbMol-v2) plus a model of solvation (41 atoms): 1,651 s on 32 vCPUs (AMD EPYC).", "convergence of saddles, with the descents to their ends, by B3LYP-D4 in C-PCM water, in PySCF, 9 runs (41 atoms): 1,449 to 4,448 s each on 32 vCPUs (AMD EPYC, Intel Xeon).", "relaxation of the lowest candidates by B3LYP-D4 in C-PCM water, in PySCF, 5 runs (41 atoms): 1,601 to 4,360 s each on 32 vCPUs (AMD EPYC, Intel Xeon).", "vibrations by B3LYP-D4 in C-PCM water, in PySCF, 32 runs (26 to 41 atoms): 917 to 2,018 s each on 32 vCPUs (AMD EPYC, Intel Xeon).", "def2-TZVPD single points in PySCF, in four functionals in SMD water, and in ωB97M-V also in C-PCM and a vacuum, 11 runs (41 atoms): 1,278 to 2,422 s each on 16 vCPUs (AMD EPYC, Intel Xeon).", "search by a learned potential (OrbMol-v2) plus a model of solvation, 3 runs (15 to 28 atoms): 50 to 478 s each on 16 vCPUs (AMD EPYC, Intel Xeon).", "relaxation of the lowest candidates by B3LYP-D4 in C-PCM water, in PySCF, 2 runs (26 to 28 atoms): 85 to 755 s each on 16 vCPUs (AMD EPYC).", "relaxation of the lowest candidates by B3LYP-D4 in C-PCM water, in PySCF, 2 runs (2 to 15 atoms): 12 to 152 s each on 4 vCPUs (AMD EPYC).", "vibrations by B3LYP-D4 in C-PCM water, in PySCF, 2 runs (2 to 15 atoms): 7 to 250 s each on 4 vCPUs (AMD EPYC).", "search by a learned potential (OrbMol-v2) plus a model of solvation (2 atoms): 11 s on 4 vCPUs (AMD EPYC).", "def2-TZVPD single points in PySCF, in four functionals in SMD water, and in ωB97M-V also in C-PCM and a vacuum, 2 runs (26 to 28 atoms): 649 to 840 s each on 8 vCPUs (AMD EPYC, Intel Xeon).", "def2-TZVPD single points in PySCF, in four functionals in SMD water, and in ωB97M-V also in C-PCM and a vacuum, 2 runs (2 to 15 atoms): 11 to 102 s each on 4 vCPUs (AMD EPYC)."]}